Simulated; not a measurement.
{"material": "amorphous SiO₂/largely crystalline HfO₂ with an oxide layer of B, at 3.6×10¹⁴ cations/cm²", "family": "thinner and thicker dipole layers between amorphous silica and largely crystalline hafnia", "design": {"dopant": "B", "codopant": null, "share": 50, "cations": 4}, "added_cations_1e14_per_cm2": {"B": 3.63}, "method": "Learned potentials made this structure. NEP89 quenched the two films, and PET-MAD relaxed them, and then, with every mass set to 25 u, melted the middle of the stack at 5000 K, held it at 3200 K for 4.5 ps, cooled it to 1400 K in 9 ps and then to 100 K, and relaxed it. r²SCAN at 500 eV (PAW, Γ point, dipole correction) then relaxed it for up to 12 steps, towards 0.12 eV/Å. Atoms tagged 0 stayed where the potentials put them, and those tagged 2 moved as one body. The undoped stacks' and crystalline oxides' values were calculated beforehand in the DFT code, with the same PAW files. A threshold shift is the vacuum step of a blank, which is the same stack with a layer of HfO₂, less this stack's. The blank's layer has as many cations as this one. What HSE06 adds to the blank is taken from a blank with eight. No cell was tested for whether bonds still join the silica to the hafnia.", "check_against_measurements": "At this dose the method failed its check. With La, Al and Y, mean shifts from the blank were 0.165 V off, where predicting no shift gives 0.166, though the three came out in the measured order. From the stack with no layer, which wasn't the check's zero, they were 0.05 V off. The measured values were interpolated or scaled from other doses, and the other elements and quantities are unchecked at this one. No measured shift was compared for B.", "limits": "There is no silicon channel, gate metal or fixed charge, and the layer was put at the interface by hand. The potentials have no explicit long-range electrostatics. PET-MAD's energies favour large dipoles more than r²SCAN's do, so it probably exaggerates differences between layers. The slab's free faces can set its gap. The melt's height is fixed by an assumed volume for each oxide, which the added thickness mostly repeats.", "note": "This is one small glass. Its step scatters from glass to glass by 0.6 to 1.2 V, depending on the layer, so only the mean of many is a prediction. A state's shares are as the DFT code divides it among the atoms, and another division would give other shares.", "zero_of_the_shifts": "The blank only adds HfO₂ to HfO₂, which should shift nothing, yet its vacuum step lies 0.21 ± 0.05 V from that of the stack with no layer, for an unknown cause. So the zero of these shifts is unsure by about that much, and those from the blank were mostly more negative than the measured ones. This layer's mean shift is negative from the blank and positive from the stack with no layer, so the calculation doesn't show which way it moves a threshold.", "threshold_shift_of_all_cells_V": {"mean": -0.098, "standard_error": 0.08, "cells": 127, "mean_from_the_stack_with_no_layer": 0.111}, "r2SCAN": {"vacuum_step_hafnia_less_silica_eV": -2.241, "slab_gap_eV": 3.203, "highest_filled_state_shares": {"O": 0.93, "Si": 0.07, "Hf": 0.0, "B": 0.0}, "lowest_empty_state_shares": {"O": 0.4, "Si": 0.0, "Hf": 0.6, "B": 0.0}, "threshold_shift_V": 1.549, "largest_force_left_eV_per_angstrom": 0.076, "dopants": {"B": {"effective_coordination_number": 2.65, "oxygen_bond_angstrom": 1.34, "share_of_its_oxygens_on_Si": 0.27, "share_of_its_oxygens_on_Hf": 0.73}}, "Si_O_Si_bridges": 45, "oxygens_on_one_Si": 5, "O_O_bonds": 0}, "structure_from_the_learned_potentials": {"cell_angstrom": [10.5, 10.5, 28.0], "elements": "O Si O O Si O O O O O O O Si Si O O Si Si O O Si O O O O O O Si Si O Si Si O Si Si Si O Si O O O Si Si O O O O O Si Si O O Si Si O O O O O O Si O O O O Si O O O O Si O O O O Hf O O Hf O O O O O O O Hf O O O O O O Hf O O O O Hf O O O Hf Hf O O Hf Hf O O O O O O O O Hf O Hf O Hf Hf O Hf O Hf O Hf O Hf Hf O Hf O O Hf O Hf Hf O O Hf O Hf B O B O B O O O O B", "tags": "1110101000100111000001001001111110110001010111110001001000010100101100101222221122111122212121221122121111222111111212221222212121112121222112111111111111", "positions_angstrom": [[3.361, 4.085, 10.703], [1.99, 7.886, 12.143], [9.431, 2.476, 11.709], [10.174, 3.996, 5.424], [5.59, 1.593, 11.912], [6.128, 1.006, 5.902], [5.509, 1.59, 10.277], [4.032, 7.667, 8.526], [0.287, 7.834, 7.74], [8.171, 8.088, 8.09], [5.051, 3.032, 12.382], [9.475, 1.37, 5.816], [5.433, 10.312, 6.796], [2.876, 3.41, 9.356], [9.868, 8.592, 10.06], [9.099, 10.309, 11.878], [9.619, 8.668, 8.49], [2.504, 10.096, 7.058], [2.319, 4.42, 5.803], [2.261, 8.677, 6.256], [0.765, 8.012, 6.196], [6.868, 6.923, 10.174], [1.303, 0.606, 6.685], [10.314, 9.224, 5.585], [9.085, 7.593, 12.3], [5.412, 8.695, 6.479], [7.575, 3.194, 5.726], [1.653, 4.935, 13.39], [4.567, 9.282, 12.062], [2.008, 2.18, 9.205], [6.213, 6.779, 11.67], [8.458, 1.225, 11.433], [10.314, 4.212, 9.982], [4.936, 7.294, 7.221], [4.195, 4.36, 12.077], [10.123, 3.921, 11.552], [6.409, 2.52, 8.028], [6.594, 1.3, 9.09], [6.242, 6.45, 7.668], [1.045, 3.91, 12.279], [8.523, 5.543, 8.648], [9.796, 8.878, 11.644], [10.264, 0.127, 6.469], [8.021, 1.164, 9.847], [9.37, 5.196, 12.203], [3.291, 8.597, 12.816], [4.984, 5.732, 11.716], [5.814, 8.252, 12.223], [9.132, 2.937, 6.133], [0.816, 5.0, 6.056], [6.099, 10.469, 8.279], [2.273, 7.766, 10.522], [6.217, 2.586, 6.403], [9.75, 4.507, 8.522], [1.564, 6.49, 12.838], [9.269, 3.171, 7.737], [0.504, 5.069, 7.655], [4.152, 6.164, 6.345], [0.719, 6.55, 5.492], [4.288, 9.385, 10.478], [3.755, 4.588, 6.576], [6.839, 6.323, 16.513], [2.544, 9.824, 8.65], [3.454, 4.271, 8.139], [0.77, 8.954, 12.308], [7.463, 6.754, 8.661], [3.246, 4.614, 13.359], [7.145, 1.467, 12.334], [3.888, 0.28, 6.656], [4.923, 3.544, 6.077], [3.23, 8.647, 9.527], [9.679, 10.195, 7.932], [1.526, 0.572, 18.345], [2.844, 2.477, 20.556], [0.118, 2.468, 20.75], [4.248, 7.718, 21.046], [2.876, 0.72, 22.507], [8.128, 0.72, 22.507], [0.349, 4.179, 16.66], [4.177, 6.03, 16.96], [0.112, 5.965, 20.755], [8.122, 4.219, 22.521], [1.393, 2.446, 16.718], [6.685, 2.413, 16.779], [8.755, 7.538, 15.524], [9.064, 5.62, 16.752], [9.495, 4.215, 21.046], [2.872, 4.217, 22.516], [0.438, 0.714, 22.565], [0.907, 4.596, 14.781], [2.836, 5.963, 20.558], [6.817, 0.716, 18.609], [8.086, 5.963, 20.56], [7.916, 5.875, 18.541], [8.095, 2.479, 20.56], [0.119, 9.463, 20.747], [6.6, 9.388, 16.888], [4.016, 7.706, 18.922], [1.586, 2.468, 22.138], [8.125, 7.716, 22.511], [1.493, 4.218, 18.444], [5.684, 7.723, 22.576], [5.372, 7.775, 17.325], [10.483, 0.955, 17.099], [0.437, 0.366, 15.081], [9.169, 4.241, 18.967], [4.248, 4.219, 21.045], [6.837, 2.471, 22.143], [5.365, 9.468, 20.754], [4.141, 2.478, 17.08], [9.289, 0.864, 18.869], [1.177, 6.049, 16.898], [9.268, 7.568, 18.748], [3.939, 4.276, 18.874], [4.075, 9.412, 16.939], [0.434, 7.716, 22.57], [5.195, 4.225, 17.067], [5.688, 0.719, 22.568], [9.5, 7.714, 21.043], [5.681, 4.219, 22.574], [7.979, 9.488, 18.406], [4.254, 0.721, 21.042], [2.873, 7.716, 22.513], [6.832, 5.968, 22.146], [5.369, 2.472, 20.753], [7.961, 2.536, 18.42], [5.362, 5.971, 20.759], [2.777, 9.484, 18.502], [2.843, 9.467, 20.557], [2.609, 5.998, 18.376], [10.376, 7.6, 16.934], [0.991, 8.438, 15.318], [1.585, 9.464, 22.138], [1.498, 7.987, 18.284], [8.095, 9.466, 20.558], [2.662, 2.485, 18.393], [0.431, 4.215, 22.572], [9.505, 0.716, 21.04], [6.835, 9.468, 22.14], [4.042, 0.705, 18.905], [6.649, 4.297, 18.468], [1.581, 5.963, 22.142], [6.737, 7.667, 18.763], [5.379, 0.622, 17.131], [0.714, 9.637, 15.047], [4.827, 0.301, 12.537], [6.02, 2.436, 15.476], [7.305, 6.125, 12.665], [8.626, 6.312, 12.394], [9.35, 2.623, 16.885], [5.604, 1.198, 15.166], [9.604, 9.572, 17.121], [5.662, 3.7, 15.157], [8.146, 6.502, 16.053]]}, "structure_after_r2SCAN": {"cell_angstrom": [10.5, 10.5, 28.0], "elements": "O Si O O Si O O O O O O O Si Si O O Si Si O O Si O O O O O O Si Si O Si Si O Si Si Si O Si O O O Si Si O O O O O Si Si O O Si Si O O O O O O Si O O O O Si O O O O Si O O O O Hf O O Hf O O O O O O O Hf O O O O O O Hf O O O O Hf O O O Hf Hf O O Hf Hf O O O O O O O O Hf O Hf O Hf Hf O Hf O Hf O Hf O Hf Hf O Hf O O Hf O Hf Hf O O Hf O Hf B O B O B O O O O B", "tags": "1110101000100111000001001001111110110001010111110001001000010100101100101222221122111122212121221122121111222111111212221222212121112121222112111111111111", "positions_angstrom": [[3.378, 4.11, 10.705], [2.034, 8.004, 12.092], [9.5, 2.508, 11.692], [10.174, 3.996, 5.424], [5.647, 1.65, 11.916], [6.128, 1.006, 5.902], [5.527, 1.607, 10.288], [4.032, 7.667, 8.526], [0.287, 7.834, 7.74], [8.171, 8.088, 8.09], [5.092, 3.084, 12.389], [9.475, 1.37, 5.816], [5.433, 10.312, 6.796], [2.899, 3.409, 9.364], [9.863, 8.597, 10.062], [9.118, 10.352, 11.859], [9.619, 8.668, 8.49], [2.504, 10.096, 7.058], [2.319, 4.42, 5.803], [2.261, 8.677, 6.256], [0.765, 8.012, 6.196], [6.902, 6.966, 10.175], [1.303, 0.606, 6.685], [10.314, 9.224, 5.585], [9.164, 7.642, 12.33], [5.412, 8.695, 6.479], [7.575, 3.194, 5.726], [1.735, 5.095, 13.36], [4.63, 9.342, 12.028], [2.052, 2.162, 9.249], [6.254, 6.824, 11.663], [8.511, 1.273, 11.393], [10.361, 4.232, 9.974], [4.936, 7.294, 7.221], [4.244, 4.409, 12.047], [10.172, 3.969, 11.549], [6.409, 2.52, 8.028], [6.594, 1.3, 9.09], [6.242, 6.45, 7.668], [1.049, 3.998, 12.369], [8.523, 5.543, 8.648], [9.834, 8.929, 11.635], [10.264, 0.127, 6.469], [8.038, 1.189, 9.821], [9.384, 5.246, 12.146], [3.337, 8.699, 12.771], [5.04, 5.768, 11.668], [5.853, 8.296, 12.229], [9.132, 2.937, 6.133], [0.816, 5.0, 6.056], [6.099, 10.469, 8.279], [2.317, 7.823, 10.496], [6.217, 2.586, 6.403], [9.75, 4.507, 8.522], [1.623, 6.604, 12.749], [9.269, 3.171, 7.737], [0.504, 5.069, 7.655], [4.152, 6.164, 6.345], [0.719, 6.55, 5.492], [4.357, 9.428, 10.445], [3.755, 4.588, 6.576], [7.616, 7.153, 16.266], [2.544, 9.824, 8.65], [3.454, 4.271, 8.139], [0.822, 9.069, 12.254], [7.463, 6.754, 8.661], [3.312, 4.712, 13.328], [7.206, 1.542, 12.292], [3.888, 0.28, 6.656], [4.923, 3.544, 6.077], [3.276, 8.684, 9.511], [9.679, 10.195, 7.932], [2.361, 1.326, 18.155], [3.711, 3.281, 20.345], [0.985, 3.273, 20.54], [5.115, 8.522, 20.836], [3.743, 1.524, 22.296], [8.995, 1.525, 22.297], [0.963, 4.954, 16.794], [4.988, 6.826, 16.75], [0.979, 6.769, 20.544], [8.989, 5.024, 22.311], [2.12, 3.287, 16.69], [7.437, 3.23, 16.549], [9.559, 8.38, 15.321], [9.824, 6.489, 16.591], [10.362, 5.02, 20.836], [3.739, 5.021, 22.306], [1.304, 1.518, 22.355], [1.079, 5.037, 14.813], [3.702, 6.767, 20.348], [7.64, 1.523, 18.394], [8.952, 6.767, 20.35], [8.7, 6.71, 18.346], [8.962, 3.283, 20.35], [0.986, 10.268, 20.537], [7.422, 10.197, 16.698], [4.872, 8.514, 18.714], [2.453, 3.272, 21.928], [8.992, 8.52, 22.301], [2.351, 5.044, 18.406], [6.55, 8.527, 22.365], [6.179, 8.578, 17.082], [11.307, 1.721, 16.92], [1.382, 1.148, 14.941], [10.07, 5.047, 18.692], [5.115, 5.024, 20.835], [7.704, 3.275, 21.932], [6.232, 10.272, 20.544], [4.914, 3.286, 16.874], [10.116, 1.624, 18.689], [1.968, 6.767, 16.702], [10.108, 8.374, 18.563], [4.812, 5.078, 18.668], [4.883, 10.206, 16.714], [1.3, 8.521, 22.36], [6.006, 5.012, 16.846], [6.555, 1.524, 22.358], [10.367, 8.518, 20.833], [6.548, 5.024, 22.364], [8.823, 10.28, 18.194], [5.121, 1.526, 20.832], [3.74, 8.52, 22.303], [7.699, 6.773, 21.936], [6.236, 3.276, 20.543], [8.725, 3.302, 18.207], [6.228, 6.775, 20.549], [3.61, 10.264, 18.296], [3.71, 10.271, 20.347], [3.439, 6.79, 18.166], [11.204, 8.358, 16.719], [1.832, 9.198, 15.151], [2.452, 10.268, 21.928], [2.347, 8.751, 18.058], [8.962, 10.271, 20.348], [3.484, 3.286, 18.221], [1.298, 5.019, 22.362], [10.372, 1.52, 20.83], [7.702, 10.272, 21.93], [4.888, 1.493, 18.696], [7.498, 5.096, 18.248], [2.448, 6.768, 21.932], [7.557, 8.463, 18.539], [6.184, 1.402, 16.919], [1.614, 10.412, 14.89], [4.904, 0.346, 12.558], [6.744, 3.223, 15.237], [7.351, 6.212, 12.666], [8.67, 6.371, 12.368], [10.067, 3.301, 16.709], [6.336, 1.974, 14.962], [10.436, 10.342, 16.924], [6.37, 4.475, 14.914], [8.93, 7.356, 15.845]]}, "run_times": ["melt and quench of 2 cells with the learned potential PET-MAD, 64 runs (154 atoms): 2,157 to 5,452 s each on 4 vCPUs (AMD EPYC, Intel Xeon).", "r²SCAN relaxation, 128 runs (154 atoms): 102 to 802 s each on 16 vCPUs (AMD EPYC, Intel Xeon).", "HSE06 single point, 4 runs (154 atoms): 323 to 417 s each on 16 vCPUs (AMD EPYC)."]}